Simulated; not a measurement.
{"subject": "A step of wet etching: the Si–Si bond of SiH₃–SiH₃, attacked in water by NH₂O⁻, with 3 further water molecules", "context": "The cluster is a free molecule that stands for one site of silicon, with no lattice to hold it. The etchant is met in alkalis with hydroxylamine. Clusters and etchants are crossed systematically, so this needn't be a workable etch, and one step's rate isn't a film's etch rate.", "cluster_smiles": "[SiH3:1][SiH3:2]", "etchant_smiles": "[O-:3]N", "numbered_atoms": "1 is the centre, 2 leaves it, and 3 or an atom like it attacks. Protons on N, O, S and halogens are free to move, so the names are of the starting forms.", "total_charge": -1, "method": {"search": "A learned potential (OrbMol-v2), with a correction for the solvent that we fitted to DFT, searched at random for the complexes, intermediates and saddles, with protons passing directly or by way of the other molecules. It kept only paths on which the named etchant breaks the named bond, though a water may bind the centre too, and which leave the cluster's other bonds whole. So an attack by another of the molecules, on another bond or on a capping group may be faster. Most of that search ran on a quicker network that we taught to copy the potential, which then refined the lowest. All structures are closed shells, so no path by way of radicals, or of the solid's own electrons and holes, was searched.", "structures_and_vibrations": "B3LYP-D4 in PySCF, in a C-PCM continuum of water with SMD's radii (but at least 2 Å for metals), then converged the lowest candidates, followed each saddle downhill to both its ends by relaxations in short steps, and gave the vibrations, by differences of its forces. Its basis is def2-SVP on H to F, and def2-TZVP on heavier atoms without the main groups' f functions, with diffuse functions on N, chalcogens and halogens. Every structure, vibration and energy here is from DFT or beyond. ", "energies": "Final energies are single points by PySCF, in the def2-TZVPD basis with density fitting, in SMD's continuum of water at 25 °C, with SMD18's radii for Br and I and at least 2 Å for each metal. Elements past Kr have def2's scalar-relativistic core potentials, and there is no other relativity, no spin–orbit coupling and no counterpoise correction. The second continuum is C-PCM, with 1.2 times the van der Waals radii (1.32 Å for H, and at least 2.4 Å for metals) and no surface tensions. The values in a vacuum are on the same structures. There most ions with two or more negative charges don't bind their last electrons, which only the basis holds in. CCSD(T) is a composite estimate of its basis limit in a vacuum, with ωB97M-V's solvation energy added: Hartree–Fock in quadruple zeta, MP2's correlation extrapolated from triple and quadruple zeta (both by PySCF), and Psi4's DLPNO-CCSD(T) less its local MP2 in triple zeta, with its normal cut-offs, but for a tight one on pairs and looser ones on triples. The bases are jun-cc-pV(n+d)Z for H, B to F and Al to Cl, cc-pwCVnZ for the d block, and aug-cc-pwCVnZ less its highest diffuse shell for the heavier p block, with core potentials from Cu on. The d block's outer cores and the heavier p block's d shells are correlated, and other cores are frozen. On 14 small reactions of ours, the local approximation was 0.014 eV (0.6% of their mean size) from canonical CCSD(T) on average, and at most 0.04 eV (3%), and bound every complex a little too weakly.", "charges_and_bond_orders": "Charges, Wiberg's bond orders (both in intrinsic atomic orbitals) and frontier levels are ωB97M-V's in SMD. Atoms are numbered by their lines in that point's own structure, and angles are in degrees.", "free_energies": "A free energy adds to each method's energy the zero-point and thermal terms of a rigid rotor and harmonic oscillator, with Grimme's free-rotor entropy for soft modes, at 1 mol/L. Each state is the lowest arrangement that was found for it, with no symmetry number or entropy of conformers, so values are for one bond. Changes of conformer and of hydrogen bonds, the moves of protons away from an intermediate's centre or within the reactants' and products' complexes, and a metal's uptake of water are all taken to be fast.", "barriers_and_rates": "The barrier is the largest rise in free energy along the path, from the separate reactants, their complex, or any intermediate that is reached before that rise's top. B3LYP-D4, with estimated thermal terms, judges which minima off the path are so reached. But where such a minimum seemed deep enough to raise the barrier, and its way in lay within about 30 kJ/mol of that top, ωB97M-V at 25 °C settles it for all methods. Every method's barrier is along the path that is lowest by ωB97M-V, which needn't be its own lowest. Rates are Eyring's, with no tunnelling or recrossing. The continuum is that of pure water at 25 °C at every temperature, which is a rough stand-in for a hot or concentrated bath, and its own entropy is counted in the energy. Bringing molecules together costs a gas's entropy here, so a barrier from the separate reactants probably grows too fast with temperature, by roughly 15 kJ/mol in 100 K, and these rates give no reliable activation energy."}, "known_errors": "These calculations missed their check against measurements, in every method. On 31 measured rates of molecules in water, ωB97M-V's barriers are 13 kJ/mol (17%) off on average, which is over a hundredfold in rate. It orders 49 of 53 clearly different pairs of molecules' rates rightly, but its differences are about as far off as the measured ones are large. Against 19 etch rates of Si, Ge and their compounds, each taken as one site's barrier, it's 27 kJ/mol (30%) off, and orders only 16 of 21 clear pairs rightly, so it doesn't predict selectivities. Its 22 activation energies are 30 kJ/mol (51%) too low on average. No molecule tested an oxidation, fluoride's attack on Si, or any bond of Si or Ge but Si–O, and nothing tested HfO₂, ZrO₂, a low-k film or any III–V compound but AlN. For Si–Si and Si–H bonds, ωB97M-V's barriers are 4 kJ/mol (5%) off on average against five etch rates of silicon, in baths with no oxidant. In our own tests, three new searches in place of the one, with an earlier and less thorough way of following them up, moved 102 barriers by 4 kJ/mol (6%) on average, 13 of them by over 10, and by at most 26. Converging and vibrating the structures again in a triple-zeta basis on every atom moved 21 smaller cases' barriers by 1.2 kJ/mol (1.4%) on average, and by at most 4. The forces leave out the grid's response. Adding it, on a finer grid, moved 34 structures' free energies by 0.3 kJ/mol on average (0.4% of a typical barrier), and by at most 3.", "separate_reactants": {"about": "The zero of every level is the cluster alone at 1 mol/L, and the etchant together with its waters at 1 mol/L, each in the continuum. The etchant's waters are arranged as in a further search, for forms with fewer hydrogen bonds, whose softer vibrations lower the free energy. ", "cluster": {"centre": "Si1", "centre's_charge": 0.39, "centre's_neighbours": [{"atoms": "Si1–Si2", "group": "SiH₃, which leaves", "length_ang": 2.348, "bond_order": 1.01, "charge": 0.39}, {"atoms": "Si1–H3", "group": "H", "length_ang": 1.487, "bond_order": 0.96, "charge": -0.13, "angle_from_the_leaving_atom": 110}, {"atoms": "Si1–H4", "group": "H", "length_ang": 1.487, "bond_order": 0.96, "charge": -0.13, "angle_from_the_leaving_atom": 110}, {"atoms": "Si1–H5", "group": "H", "length_ang": 1.487, "bond_order": 0.96, "charge": -0.13, "angle_from_the_leaving_atom": 110}], "highest_filled_eV": -10.248, "lowest_empty_eV": 1.155}, "etchant_with_its_waters": {"molecules": "H₂NO⁻ + 3 H₂O", "highest_filled_eV": -8.154, "imaginary_modes_counted_as_real_per_cm": ["20i"]}}, "mechanism": "associative: the centre takes a new group, and the bond breaks afterwards", "lowest_path_found": [{"point": "the reactants' complex", "molecules": "Si₂H₆ + H₂NO⁻ + 3 H₂O", "free_energy_at_25_C_kJ_per_mol": {"ωB97M-V": 27.5, "PBE0-D3(BJ)": 29.4, "r²SCAN-D4": 26.5, "LC-ωPBE-D3(BJ)": 32.4, "CCSD(T)": 32.7, "ωB97M-V in C-PCM": 29.0}, "energy_without_thermal_terms_by_ωB97M-V_kJ_per_mol": -34.9, "centre": "Si1", "centre's_charge": 0.4, "centre's_neighbours": [{"atoms": "Si1–Si2", "group": "SiH₃, which leaves", "length_ang": 2.328, "bond_order": 1.01, "charge": 0.4}, {"atoms": "Si1–H8", "group": "H", "length_ang": 1.502, "bond_order": 0.91, "charge": -0.18, "angle_from_the_leaving_atom": 111}, {"atoms": "Si1–H9", "group": "H", "length_ang": 1.486, "bond_order": 0.95, "charge": -0.14, "angle_from_the_leaving_atom": 113}, {"atoms": "Si1–H10", "group": "H", "length_ang": 1.486, "bond_order": 0.95, "charge": -0.14, "angle_from_the_leaving_atom": 112}], "imaginary_modes_counted_as_real_per_cm": ["5i"]}, {"point": "held point 1", "what": "No lower saddle was found for this part, in which Si1–O3 forms. In its place this is the structure relaxed with Si1–O3 held apart, from which DFT falls to the bonded side when it's let go.", "force_left_on_that_bond_eV_per_ang": 0.02, "free_energy_at_25_C_kJ_per_mol": {"ωB97M-V": 30.4, "PBE0-D3(BJ)": 32.3, "r²SCAN-D4": 29.6, "LC-ωPBE-D3(BJ)": 35.4, "CCSD(T)": 35.7, "ωB97M-V in C-PCM": 31.7}, "energy_without_thermal_terms_by_ωB97M-V_kJ_per_mol": -35.5, "centre": "Si1", "centre's_charge": 0.42, "centre's_neighbours": [{"atoms": "Si1–Si2", "group": "SiH₃, which leaves", "length_ang": 2.33, "bond_order": 1.0, "charge": 0.39}, {"atoms": "Si1–O3", "group": "O(N)", "length_ang": 2.519, "bond_order": 0.11, "charge": -0.64, "hydrogen_bonds_accepted": 2, "angle_from_the_leaving_atom": 70}, {"atoms": "Si1–H8", "group": "H", "length_ang": 1.485, "bond_order": 0.95, "charge": -0.15, "angle_from_the_leaving_atom": 114}, {"atoms": "Si1–H9", "group": "H", "length_ang": 1.486, "bond_order": 0.95, "charge": -0.15, "angle_from_the_leaving_atom": 115}, {"atoms": "Si1–H10", "group": "H", "length_ang": 1.51, "bond_order": 0.89, "charge": -0.2, "angle_from_the_leaving_atom": 108}]}, {"point": "intermediate 1", "what": "an adduct", "molecules": "Si₂H₈NO⁻ + 3 H₂O", "free_energy_at_25_C_kJ_per_mol": {"ωB97M-V": 15.6, "PBE0-D3(BJ)": 17.7, "r²SCAN-D4": 16.1, "LC-ωPBE-D3(BJ)": 21.9, "CCSD(T)": 20.4, "ωB97M-V in C-PCM": 14.6}, "energy_without_thermal_terms_by_ωB97M-V_kJ_per_mol": -50.2, "centre": "Si1", "centre's_charge": 0.51, "centre's_neighbours": [{"atoms": "Si1–Si2", "group": "SiH₃, which leaves", "length_ang": 2.356, "bond_order": 0.97, "charge": 0.31}, {"atoms": "Si1–O3", "group": "O(N)", "length_ang": 1.948, "bond_order": 0.33, "charge": -0.62, "hydrogen_bonds_accepted": 2, "angle_from_the_leaving_atom": 93}, {"atoms": "Si1–H8", "group": "H", "length_ang": 1.499, "bond_order": 0.89, "charge": -0.19, "angle_from_the_leaving_atom": 119}, {"atoms": "Si1–H9", "group": "H", "length_ang": 1.564, "bond_order": 0.78, "charge": -0.28, "angle_from_the_leaving_atom": 91}, {"atoms": "Si1–H10", "group": "H", "length_ang": 1.502, "bond_order": 0.9, "charge": -0.19, "angle_from_the_leaving_atom": 117}]}, {"point": "saddle 1", "what": "Between the two ends of its descents, Si1–O7 forms and Si1–Si2 breaks.", "unstable_mode_per_cm": "28i", "that_mode_mostly_changes": ["Si1–Si2", "Si1–O7"], "free_energy_at_25_C_kJ_per_mol": {"ωB97M-V": 40.7, "PBE0-D3(BJ)": 54.5, "r²SCAN-D4": 58.4, "LC-ωPBE-D3(BJ)": 63.0, "CCSD(T)": 48.2, "ωB97M-V in C-PCM": 42.3}, "energy_without_thermal_terms_by_ωB97M-V_kJ_per_mol": -7.6, "note": "By ωB97M-V, with the thermal terms, it lies under a neighbouring minimum, and so is no barrier from that side.", "centre": "Si1", "centre's_charge": 0.98, "centre's_neighbours": [{"atoms": "Si1–Si2", "group": "SiH₃, which leaves", "length_ang": 3.688, "bond_order": 0.06, "charge": -0.28}, {"atoms": "Si1–O3", "group": "O(N)", "length_ang": 1.693, "bond_order": 0.67, "charge": -0.62, "hydrogen_bonds_accepted": 1, "angle_from_the_leaving_atom": 150}, {"atoms": "Si1–O7", "group": "OH₂", "length_ang": 3.837, "bond_order": 0, "charge": -0.85, "hydrogen_bonds_accepted": 0, "angle_from_the_leaving_atom": 54}, {"atoms": "Si1–H8", "group": "H", "length_ang": 1.477, "bond_order": 0.94, "charge": -0.15, "angle_from_the_leaving_atom": 105}, {"atoms": "Si1–H9", "group": "H", "length_ang": 1.476, "bond_order": 0.91, "charge": -0.17, "angle_from_the_leaving_atom": 52}, {"atoms": "Si1–H10", "group": "H", "length_ang": 1.476, "bond_order": 0.92, "charge": -0.17, "angle_from_the_leaving_atom": 68}], "other_imaginary_modes_counted_as_real_per_cm": ["14i"]}, {"point": "intermediate 2", "what": "an intermediate with the bond broken and a new group on the centre", "molecules": "SiH₇NO₂ + SiH₃⁻ + 2 H₂O", "free_energy_at_25_C_kJ_per_mol": {"ωB97M-V": 42.8, "PBE0-D3(BJ)": 58.6, "r²SCAN-D4": 56.9, "LC-ωPBE-D3(BJ)": 68.8, "CCSD(T)": 54.1, "ωB97M-V in C-PCM": 32.1}, "energy_without_thermal_terms_by_ωB97M-V_kJ_per_mol": -17.6, "centre": "Si1", "centre's_charge": 0.98, "centre's_neighbours": [{"atoms": "Si1–Si2", "group": "SiH₃, which leaves", "length_ang": 4.696, "bond_order": 0, "charge": -0.32}, {"atoms": "Si1–O3", "group": "O(N)", "length_ang": 1.728, "bond_order": 0.6, "charge": -0.68, "hydrogen_bonds_accepted": 0, "angle_from_the_leaving_atom": 139}, {"atoms": "Si1–O7", "group": "OH₂", "length_ang": 2.354, "bond_order": 0.2, "charge": -0.77, "hydrogen_bonds_accepted": 0, "angle_from_the_leaving_atom": 43}, {"atoms": "Si1–H8", "group": "H", "length_ang": 1.477, "bond_order": 0.91, "charge": -0.19, "angle_from_the_leaving_atom": 59}, {"atoms": "Si1–H9", "group": "H", "length_ang": 1.477, "bond_order": 0.91, "charge": -0.19, "angle_from_the_leaving_atom": 119}, {"atoms": "Si1–H10", "group": "H", "length_ang": 1.476, "bond_order": 0.92, "charge": -0.17, "angle_from_the_leaving_atom": 68}], "imaginary_modes_counted_as_real_per_cm": ["87i", "14i"]}, {"point": "saddle 2", "what": "Between the two ends of its descents, H20 moves from O7 to Si2.", "unstable_mode_per_cm": "950i", "that_mode_mostly_changes": ["O7–H20", "Si2–H20"], "free_energy_at_25_C_kJ_per_mol": {"ωB97M-V": 46.7, "PBE0-D3(BJ)": 54.8, "r²SCAN-D4": 49.8, "LC-ωPBE-D3(BJ)": 63.3, "CCSD(T)": 58.2, "ωB97M-V in C-PCM": 43.3}, "energy_without_thermal_terms_by_ωB97M-V_kJ_per_mol": -5.0, "centre": "Si1", "centre's_charge": 0.98, "centre's_neighbours": [{"atoms": "Si1–Si2", "group": "SiH₃, which leaves", "length_ang": 4.143, "bond_order": 0, "charge": -0.06}, {"atoms": "Si1–O3", "group": "O(N)", "length_ang": 1.794, "bond_order": 0.51, "charge": -0.64, "hydrogen_bonds_accepted": 1, "angle_from_the_leaving_atom": 138}, {"atoms": "Si1–O7", "group": "OH₂", "length_ang": 1.984, "bond_order": 0.37, "charge": -0.78, "hydrogen_bonds_accepted": 0, "angle_from_the_leaving_atom": 45}, {"atoms": "Si1–H8", "group": "H", "length_ang": 1.483, "bond_order": 0.9, "charge": -0.19, "angle_from_the_leaving_atom": 132}, {"atoms": "Si1–H9", "group": "H", "length_ang": 1.486, "bond_order": 0.89, "charge": -0.22, "angle_from_the_leaving_atom": 69}, {"atoms": "Si1–H10", "group": "H", "length_ang": 1.483, "bond_order": 0.9, "charge": -0.21, "angle_from_the_leaving_atom": 63}], "other_changing_bonds": [{"atoms": "Si2–H20", "length_ang": 1.907, "bond_order": 0.48}, {"atoms": "O7–H20", "length_ang": 1.182, "bond_order": 0.45}]}, {"point": "the products' complex", "molecules": "SiH₆NO₂⁻ + SiH₄ + 2 H₂O", "free_energy_at_25_C_kJ_per_mol": {"ωB97M-V": -74.6, "PBE0-D3(BJ)": -49.2, "r²SCAN-D4": -59.7, "LC-ωPBE-D3(BJ)": -58.1, "CCSD(T)": -65.8, "ωB97M-V in C-PCM": -73.2}, "energy_without_thermal_terms_by_ωB97M-V_kJ_per_mol": -136.3, "centre": "Si1", "centre's_charge": 1.03, "centre's_neighbours": [{"atoms": "Si1–Si2", "group": "SiH₄, which leaves", "length_ang": 4.12, "bond_order": 0, "charge": 0.57}, {"atoms": "Si1–O3", "group": "O(N)", "length_ang": 1.871, "bond_order": 0.46, "charge": -0.63, "hydrogen_bonds_accepted": 1}, {"atoms": "Si1–O7", "group": "OH", "length_ang": 1.784, "bond_order": 0.55, "charge": -0.99, "hydrogen_bonds_accepted": 0}, {"atoms": "Si1–H8", "group": "H", "length_ang": 1.503, "bond_order": 0.87, "charge": -0.24}, {"atoms": "Si1–H9", "group": "H", "length_ang": 1.494, "bond_order": 0.86, "charge": -0.23}, {"atoms": "Si1–H10", "group": "H", "length_ang": 1.505, "bond_order": 0.84, "charge": -0.25}]}], "barrier": {"at_25_C_kJ_per_mol": {"ωB97M-V": 46.7, "PBE0-D3(BJ)": 58.6, "r²SCAN-D4": 58.4, "LC-ωPBE-D3(BJ)": 68.8, "CCSD(T)": 58.2, "ωB97M-V in C-PCM": 43.3}, "range_over_the_methods_kJ_per_mol": 25.5, "that_range_as_percent_of_ωB97M-V's_barrier": 55, "by_ωB97M-V_it_runs": "from the separate reactants to saddle 2", "its_parts_by_ωB97M-V_kJ_per_mol": {"energy_in_a_vacuum": -57.9, "the_continuum": 52.9, "zero_point_energy": 1.8, "thermal_enthalpy": -1.5, "minus_T_times_entropy": 51.4}, "the_same_rise_by_the_structures'_B3LYP-D4_kJ_per_mol": 69.9}, "rates": [{"celsius": 25, "barrier_by_ωB97M-V_kJ_per_mol": 46.7, "log10_of_the_rate_per_second_with_1_mol_per_L_of_etchant": {"ωB97M-V": 4.6, "PBE0-D3(BJ)": 2.5, "r²SCAN-D4": 2.6, "LC-ωPBE-D3(BJ)": 0.7, "CCSD(T)": 2.6, "ωB97M-V in C-PCM": 5.2}, "log10_of_the_dilute_rate_constant_from_the_separate_reactants_by_ωB97M-V_L_per_mol_s": 4.6}, {"celsius": 80, "barrier_by_ωB97M-V_kJ_per_mol": 56.2, "log10_of_the_rate_per_second_with_1_mol_per_L_of_etchant": {"ωB97M-V": 4.6, "PBE0-D3(BJ)": 2.9, "r²SCAN-D4": 3.1, "LC-ωPBE-D3(BJ)": 1.4, "CCSD(T)": 2.8, "ωB97M-V in C-PCM": 5.0}}], "net_reaction": {"about": "That bond's reaction with the neutral reagent, between separate molecules in the continuum with no explicit water, each at 1 mol/L but for water, which is pure. Against eight measured equilibria, ωB97M-V's net reactions are 28 kJ/mol (109%) too favourable for the four in which HF replaces a borate's OH, and 6 (47%) off on average for the rest.", "smiles": "NO + [SiH3][SiH3] >> NO[SiH3] + [SiH4]", "free_energy_at_25_C_kJ_per_mol": {"ωB97M-V": -74.4, "PBE0-D3(BJ)": -52.2, "r²SCAN-D4": -66.4, "LC-ωPBE-D3(BJ)": -59.0, "CCSD(T)": -70.4, "ωB97M-V in C-PCM": -75.5}, "energy_without_thermal_terms_by_ωB97M-V_kJ_per_mol": -71.8}, "other_saddles_or_held_points": {"about": "These are the structures' own B3LYP-D4 energies, with no thermal terms, above the reactants' complex. None is on the paths above.", "list": [{"between": ["intermediate 1", "a side reaction's product"], "is_a_saddle": true, "energy_kJ_per_mol": -0.2, "changing_bonds_ang": ["Si–O 2.74", "Si–O 2.56"]}, {"between": ["the reactants' complex", "a side reaction's product"], "is_a_saddle": false, "energy_kJ_per_mol": 7.2, "changing_bonds_ang": ["Si–O 3.37"]}, {"between": ["the reactants' complex", "an adduct"], "is_a_saddle": true, "energy_kJ_per_mol": 24.9, "changing_bonds_ang": ["Si–O 2.37"]}, {"between": ["intermediate 2", "an intermediate with the bond broken and a new group on the centre"], "is_a_saddle": false, "energy_kJ_per_mol": 40.5, "changing_bonds_ang": ["Si–O 3.37"]}, {"between": ["the products' complex", "an intermediate with the bond broken and a new group on the centre"], "is_a_saddle": true, "energy_kJ_per_mol": 41.2, "changing_bonds_ang": ["Si–O 2.06", "Si–H 1.90", "O–H 1.19"]}, {"between": ["the products' complex", "an intermediate with the bond broken and a new group on the centre"], "is_a_saddle": true, "energy_kJ_per_mol": 44.0, "changing_bonds_ang": ["Si–H 1.86", "N–H 1.32"]}, {"between": ["an adduct", "a side reaction's product"], "is_a_saddle": true, "energy_kJ_per_mol": 45.0, "changing_bonds_ang": ["Si–Si 3.04"]}, {"between": ["an intermediate with the bond broken and a new group on the centre", "an adduct"], "is_a_saddle": true, "energy_kJ_per_mol": 67.6, "changing_bonds_ang": ["Si–Si 3.05"]}]}, "starts_in_the_search": 8671, "doubts": ["Some of these results are doubtful; see the notes after them."], "series": ["Si–SiH₃, with H or SiH₃ on the centre, in which what changes is the number of SiH₃ groups on the centre", "Si–SiH₃, with H or OH on the centre, in which what changes is the number of OH groups on the centre", "Si–SiH₃, with H or F on the centre, in which what changes is the number of F groups on the centre", "MH₃–M′H₃, in which what changes is the elements M and M′", "Si–SiH₃, with H or NH₂ on the centre, in which what changes is the number of NH₂ groups on the centre", "SiH₃–SiH₃ with each etchant"], "structures_ang": {"the separate cluster": ["Si 0.959 0.636 -0.232", "Si -0.959 -0.636 0.233", "H 0.786 1.385 -1.506", "H 1.211 1.614 0.860", "H 2.148 -0.247 -0.360", "H -1.225 -1.594 -0.873", "H -0.777 -1.407 1.492", "H -2.143 0.249 0.387"], "the reactants' complex": ["Si 1.915 -1.560 0.420", "Si 2.144 0.722 0.824", "O -0.230 -0.057 -0.116", "N -0.323 0.211 -1.511", "O -1.972 -1.948 0.325", "O -2.827 1.313 -1.564", "O -1.748 1.640 1.124", "H 3.199 -2.287 0.700", "H 1.609 -1.877 -0.999", "H 0.924 -2.192 1.329", "H 3.536 1.051 1.283", "H 1.954 1.552 -0.394", "H 1.266 1.189 1.927", "H 0.430 0.872 -1.743", "H -0.069 -0.653 -2.006", "H -1.475 -2.691 0.694", "H -1.275 -1.228 0.165", "H -2.769 1.591 -0.630", "H -1.926 0.885 -1.693", "H -1.110 1.000 0.648", "H -1.254 2.467 1.217"], "held point 1": ["Si 0.143 -0.423 2.342", "Si -1.999 -0.175 1.461", "O 0.280 -0.026 -0.142", "N 0.360 -1.229 -0.898", "O -0.618 1.855 -1.695", "O 0.646 -0.141 -3.396", "O 2.687 0.981 -0.261", "H 0.951 0.822 2.297", "H 0.885 -1.618 1.861", "H 0.014 -0.686 3.823", "H -2.216 1.206 0.955", "H -2.273 -1.144 0.366", "H -3.076 -0.406 2.476", "H 1.065 -1.826 -0.448", "H -0.528 -1.731 -0.764", "H -1.584 1.798 -1.706", "H -0.314 1.114 -1.065", "H 0.213 0.692 -3.127", "H 0.600 -0.666 -2.540", "H 3.011 1.007 0.651", "H 1.753 0.594 -0.190"], "intermediate 1": ["Si 0.650 1.023 1.668", "Si -0.913 -0.406 2.700", "O 0.272 0.303 -0.103", "N -0.974 0.641 -0.695", "O -0.711 -0.021 -3.353", "O 0.553 -2.354 -0.382", "O 1.923 0.553 -2.247", "H 2.026 0.508 1.371", "H 1.053 1.612 3.059", "H 0.142 2.338 1.148", "H -1.809 -1.189 1.797", "H -0.192 -1.408 3.542", "H -1.808 0.341 3.635", "H -1.715 0.177 -0.155", "H -1.115 1.650 -0.548", "H -0.828 -0.980 -3.418", "H -0.884 0.195 -2.386", "H 1.219 -2.470 -1.075", "H 0.466 -1.367 -0.282", "H 1.431 0.500 -1.388", "H 1.215 0.352 -2.889"], "saddle 1": ["Si -0.399 0.173 -0.538", "Si 2.447 -2.161 -0.317", "O -1.306 1.443 0.120", "N -1.012 1.627 1.518", "O 1.041 0.124 2.946", "O -3.591 2.742 -0.756", "O 0.276 -2.822 -2.839", "H -0.820 0.146 -1.954", "H 1.031 0.505 -0.385", "H -0.752 -1.070 0.175", "H 3.404 -3.291 0.072", "H 1.998 -1.820 1.108", "H 3.508 -1.068 -0.430", "H -1.911 1.505 1.996", "H -0.775 2.621 1.606", "H 0.356 0.601 2.421", "H 1.421 -0.528 2.330", "H -2.763 2.294 -0.474", "H -3.295 3.583 -1.135", "H 0.904 -2.593 -2.094", "H 0.237 -2.011 -3.371"], "intermediate 2": ["Si -0.471 0.391 1.214", "Si 3.774 -1.479 0.481", "O -1.159 1.908 1.671", "N -1.916 2.461 0.581", "O -0.712 -1.409 -1.962", "O -2.048 1.039 -1.882", "O 0.418 -1.699 0.594", "H 0.352 0.782 0.052", "H -1.676 -0.412 0.924", "H 0.243 0.101 2.473", "H 4.683 -2.310 -0.429", "H 4.593 -1.681 1.760", "H 4.377 -0.119 0.117", "H -2.856 2.623 0.954", "H -2.991 0.914 -2.069", "H -1.210 -0.556 -1.923", "H -1.385 -2.080 -2.150", "H -2.022 1.528 -1.014", "H -1.517 3.391 0.414", "H 1.422 -1.661 0.532", "H 0.100 -1.730 -0.339"], "saddle 2": ["Si -0.932 -0.365 -0.458", "Si 2.724 -2.312 -0.566", "O -1.711 0.973 0.448", "N -0.804 1.664 1.311", "O -3.373 2.717 -0.757", "O 1.861 0.880 1.868", "O -0.205 -1.920 -1.453", "H -2.213 -0.619 -1.163", "H 0.104 0.487 -1.098", "H -0.536 -1.132 0.747", "H 3.185 -1.208 0.372", "H 3.865 -2.280 -1.563", "H 3.125 -3.521 0.255", "H -1.280 1.732 2.216", "H -0.750 2.625 0.955", "H -4.069 2.906 -0.111", "H -2.785 2.053 -0.308", "H 2.152 0.168 1.275", "H 0.921 1.077 1.608", "H 0.923 -2.115 -1.160", "H -0.201 -1.809 -2.419"], "the products' complex": ["Si 0.744 1.315 1.395", "Si -0.634 -2.518 0.782", "O 0.337 1.101 -0.419", "N -1.018 1.323 -0.778", "O -1.022 0.161 -3.292", "O 1.538 -0.535 -2.131", "O 1.324 1.416 3.079", "H 0.314 2.753 1.305", "H 2.107 0.873 0.971", "H -0.394 0.384 1.716", "H -0.819 -3.929 0.353", "H -1.498 -1.645 -0.047", "H -1.015 -2.398 2.210", "H -1.601 0.808 -0.104", "H 0.788 -2.142 0.605", "H -1.141 0.641 -2.422", "H -0.146 -0.251 -3.167", "H -1.220 2.317 -0.611", "H 1.615 -1.404 -1.710", "H 0.634 1.682 3.705", "H 1.106 0.049 -1.440"]}, "notes_on_the_results": {"doubts": ["For saddle 1: the surface is so flat that the vibrations don't confirm it as a saddle."]}, "run_times": ["search by a learned potential (OrbMol-v2) plus a model of solvation, 2 runs (13 to 21 atoms): 217 to 1,003 s each on 16 vCPUs (AMD EPYC, Intel Xeon).", "convergence of saddles, with the descents to their ends, by B3LYP-D4 in C-PCM water, in PySCF, 23 runs (21 atoms): 41 to 1,246 s each on 8 vCPUs (AMD EPYC, Intel Xeon).", "relaxation of the lowest candidates by B3LYP-D4 in C-PCM water, in PySCF, 5 runs (21 atoms): 194 to 267 s each on 8 vCPUs (AMD EPYC, Intel Xeon).", "vibrations by B3LYP-D4 in C-PCM water, in PySCF, 7 runs (21 atoms): 297 to 442 s each on 16 vCPUs (AMD EPYC, Intel Xeon).", "def2-TZVPD single points in PySCF, in four functionals in SMD water, and in ωB97M-V also in C-PCM and a vacuum, 14 runs (5 to 21 atoms): 28 to 442 s each on 4 vCPUs (AMD EPYC, Intel Xeon).", "search by a learned potential (OrbMol-v2) plus a model of solvation, 4 runs (5 to 8 atoms): 16 to 190 s each on 4 vCPUs (AMD EPYC).", "relaxation of the lowest candidates by B3LYP-D4 in C-PCM water, in PySCF, 5 runs (5 to 13 atoms): 15 to 147 s each on 4 vCPUs (AMD EPYC, Intel Xeon).", "vibrations by B3LYP-D4 in C-PCM water, in PySCF, 5 runs (5 to 13 atoms): 13 to 181 s each on 4 vCPUs (AMD EPYC)."]}